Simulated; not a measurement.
{"property": "how strain changes a hop's barrier", "host": "β-Si3N4", "formula": "Si3N4", "defect": "an interstitial H", "symbol": "H_i", "method": "Plane-wave PAW DFT, in a supercell of 168 sites with one k-point away from Γ, Gaussian smearing of 0.01 eV and no symmetry, at 0 K and without vibrations, dispersion or spin–orbit coupling. The starts are the lowest form and the highest saddle of the lowest path for long-range travel that a search with elastic bands had found in r²SCAN, without strain and with an older build. r²SCAN relaxed the atoms to 0.005 eV/Å without strain, and to 0.01 at each strain of the series. The saddle, to twice those forces, came from a minimum-mode search that tested its curvature and order once but not its ends, and was mostly followed by relaxations across that mode and our own Newton steps along it. HSE06 and PBEsol each moved the atoms again, without strain. Each method has its own lattice and elastic constants, and its cutoff's middle is 570 eV in r²SCAN, 510 eV in HSE06 and 510 eV in PBEsol. Each relaxed cell was searched for lower electronic states. A strained one starts from the unstrained structure and magnetic order, so another form may come lower under strain. Dipoles come from the stress less the perfect supercell's, averaged over the defect's own symmetry. Charged formation energies have Kumagai and Oba's correction, with r²SCAN's static permittivity and its slope in the strain. Their dipoles take the band edge's own slope, in place of the program's estimated offset. A barrier is a plain difference of energies.", "known_error": "This kind missed its check against measurements. The main methods missed five measured migration volumes, all small, by 93% of their mean size on average. Only one was in a host with a gap, germanium, where r²SCAN has the right sign but over twice the size. No saddle's anisotropy was checked. A migration volume can depend on the supercell's size, mostly in oxides and Ge. In r²SCAN a larger supercell changed 13 of 77 migration volumes by over 10% and 0.5 Å³, with a median of 19% among those. Ten of them were among the 32 in oxides, and two among the five in Ge.", "definitions": "Strain and stress are positive in tension. The conventional cell's a lies along x and its b in the plane of x and y, and tensors are listed as xx, yy, zz, yz, xz and xy. The elastic dipole is minus the formation energy's slope in the strain, with the atoms' chemical potentials fixed. The relaxation volume is that energy's slope in the pressure, where 1 Å³ is 6.24 meV/GPa. It's the crystal's change of volume at a fixed number of sites. An atom's listed neighbours are only its nearest, and may leave out bonds that are over about a tenth longer. A charged defect's values depend on where its electrons go, and have the Fermi level tied to the valence band's top unless they name the conduction band. Where a strain splits either edge, dipoles and slopes take its mean. The barrier is the saddle's energy over the lowest form's, which needn't lie beside it, and leaves out the defect's formation. The migration dipole is the saddle's less the mean over the lowest form's orientations, and a positive migration volume means that pressure raises the barrier. Under biaxial strain the crystal is a film on the named plane with a free face, and under uniaxial stress a bar along the named direction with free sides, both by linear elasticity. Slopes are for the printed orientation under each equivalent plane or direction. The series takes at each sign the one that lowers the energy most, as if the defect could turn, and does so for the form and the saddle separately, so it gives the easiest copy of this hop, which needn't be enough for long-range travel. The barrier's slopes hold only while a strain splits the lowest form's orientations by less than kT.", "notes": ["This charge needn't be the stable one at a given Fermi level.", "The series changes the barrier by more than the margin at which the search met another path's top. No such rival was strained, so at the larger strains this needn't be the barrier to travel.", "Without strain, one such path runs only along one line, or any equivalent one, and the search found none as low that spreads further."], "host_crystal": {"space_group": "P6_3/m", "a_b_c_Å": {"r²SCAN": [7.605, 7.605, 2.906], "HSE06": [7.598, 7.598, 2.903], "PBEsol": [7.624, 7.624, 2.91]}, "volume_per_atom_Å3": {"r²SCAN": 10.4, "HSE06": 10.36, "PBEsol": 10.46}, "bulk_modulus_GPa": {"r²SCAN": 254, "HSE06": 257, "PBEsol": 241}, "elastic_constants_in_r²SCAN_GPa": {"C11": 436, "C12": 197, "C13": 113, "C33": 569, "C44": 109, "C66": 120}, "band_gap_eV": {"r²SCAN": 4.99, "HSE06": 5.78, "PBEsol": 4.18}, "gap_under_pressure_meV_per_GPa": {"r²SCAN": 14.4, "HSE06": 13.8, "PBEsol": 13.3}}, "lowest_form": {"charge": -1, "net_spin_μB": 0, "structure_in_r²SCAN": {"point_group_within_0.1_Å": "m", "in_words": "One H lies between the sites, with 2 Si at 1.59 Å.", "nearest_atoms_Å": ["H 0.00 0.00 0.00", "Si 0.81 0.45 1.29", "Si 0.81 0.46 -1.29"]}, "Bader_charges_and_volumes_in_r²SCAN": "H -0.80 e and 4.6 Å³; the perfect host's N -2.41 e and 15.9 Å³; the perfect host's Si +3.22 e and 3.1 Å³", "elastic_dipole_eV": {"r²SCAN": [6.8, 10.6, 2.9, 0.0, 0.0, -3.2], "HSE06": [6.5, 10.4, 3.0, 0.0, 0.0, -3.2], "PBEsol": [6.2, 9.7, 3.1, 0.0, 0.0, -3.1]}, "relaxation_volume_Å3": {"r²SCAN": 4.4, "HSE06": 4.2, "PBEsol": 4.3}, "relaxation_volume_with_the_Fermi_level_at_the_conduction_band_Å3": {"r²SCAN": 2.1, "HSE06": 2.0, "PBEsol": 2.2}}, "saddle": {"charge": -1, "net_spin_μB": 0, "structure_in_r²SCAN": {"point_group_within_0.1_Å": "1", "in_words": "One H lies between the sites, with 2 Si at 1.95 to 1.99 Å and 2 N at 2.19 to 2.28 Å. The host's other largest moves are N by 0.39 Å.", "nearest_atoms_Å": ["H 0.00 0.00 0.00", "Si -1.74 0.49 -0.72", "Si 0.26 1.88 0.59", "N -0.68 1.88 -0.89", "N -2.12 -0.47 0.72"]}, "Bader_charges_and_volumes_in_r²SCAN": "H -0.66 e and 9.7 Å³", "elastic_dipole_eV": {"r²SCAN": [-1.4, -1.5, 2.4, -2.3, -2.4, 3.6], "HSE06": [-1.9, -1.8, 2.4, -2.3, -2.4, 3.5], "PBEsol": [-2.2, -1.9, 2.3, -2.3, -2.3, 3.3]}, "relaxation_volume_Å3": {"r²SCAN": -0.2, "HSE06": -0.3, "PBEsol": -0.5}, "relaxation_volume_with_the_Fermi_level_at_the_conduction_band_Å3": {"r²SCAN": -2.5, "HSE06": -2.5, "PBEsol": -2.6}}, "hop": {"largest_moves_between_its_ends": "H by (-0.5, -0.5, -1.4) Å", "barrier_eV": {"r²SCAN": 0.74, "HSE06": 0.78, "PBEsol": 0.7}, "migration_dipole_eV": {"r²SCAN": [-10.1, -10.2, -0.5, -2.3, -2.4, 3.6], "HSE06": [-10.3, -10.3, -0.6, -2.3, -2.4, 3.5], "PBEsol": [-10.1, -9.9, -0.8, -2.3, -2.3, 3.3]}, "migration_volume_Å3": {"r²SCAN": -4.5, "HSE06": -4.6, "PBEsol": -4.8}, "slopes_of_the_barrier": {"meV_per_%_of_biaxial_strain": {"(0 0 1)": {"r²SCAN": 202, "HSE06": 203, "PBEsol": 197}}, "meV_per_%_of_strain_under_uniaxial_stress": {"[1 0 0]": {"r²SCAN": 57, "HSE06": 59, "PBEsol": 58}, "[1 1 0]": {"r²SCAN": 15, "HSE06": 15, "PBEsol": 14}, "[0 1 0]": {"r²SCAN": 103, "HSE06": 101, "PBEsol": 96}}}, "classical_rates_with_an_assumed_prefactor_of_1e13_per_s": {"at_400_°C": {"log10_of_hops_per_s": {"r²SCAN": 7.4, "HSE06": 7.1, "PBEsol": 7.8}, "factor_at_1_GPa_of_pressure": {"r²SCAN": 1.6, "HSE06": 1.6, "PBEsol": 1.7}, "range_of_the_methods_in_decades": 0.7}, "at_1000_°C": {"log10_of_hops_per_s": {"r²SCAN": 10.1, "HSE06": 9.9, "PBEsol": 10.2}, "factor_at_1_GPa_of_pressure": {"r²SCAN": 1.3, "HSE06": 1.3, "PBEsol": 1.3}, "range_of_the_methods_in_decades": 0.4}}}, "agreement_of_the_methods": "Each of the defect's volumes and slopes has 3 methods. Of the 8 that aren't close to zero, they agree on every sign, and their range is a median 4% of the largest size.", "series_in_r²SCAN": {"hydrostatic_pressure": {"volume_change_%": [-1.5, 0.0, 1.5], "pressure_GPa": [3.93, 0.0, -3.69], "lowest_form": {"mean_distance_from_H_to_its_2_nearest_Si_Å": [1.588, 1.59, 1.592]}, "saddle": {"mean_distance_from_H_to_its_2_nearest_Si_Å": [1.969, 1.968, 1.966]}, "barrier_eV": [0.631, 0.741, 0.847]}, "biaxial_strain_on_(0 0 1)": {"strain_%": [-2.0, -1.0, 0.0, 1.0, 2.0], "stress_GPa": [-12.22, -6.0, 0.0, 5.76, 11.26], "volume_change_per_unit_strain": 1.6, "lowest_form": {"mean_distance_from_H_to_its_2_nearest_Si_Å": [1.63, 1.602, 1.59, 1.581, 1.577]}, "saddle": {"mean_distance_from_H_to_its_2_nearest_Si_Å": [1.946, 1.956, 1.968, 1.974, 1.976]}, "barrier_eV": [0.348, 0.541, 0.741, 0.943, 1.141]}, "uniaxial_stress_along_[1 0 0]_unless_another_is_named": {"strain_%": [-1.0, 0.0, 1.0], "stress_GPa": [-3.38, 0.0, 3.43], "volume_change_per_unit_strain": 0.46, "lowest_form": {"direction": ["[1 0 0]", null, "[0 1 0]"], "mean_distance_from_H_to_its_2_nearest_Si_Å": [1.597, 1.59, 1.594]}, "saddle": {"direction": ["[0 1 0]", null, "[1 1 0]"], "mean_distance_from_H_to_its_2_nearest_Si_Å": [1.965, 1.968, 1.953]}, "barrier_eV": [0.668, 0.741, 0.813]}}, "run_times": ["r²SCAN relaxation and search for lower states of the perfect supercell, in the DFT code (168 atoms): 95 s on 8 vCPUs (AMD EPYC).", "r²SCAN relaxation and search for lower states, in the DFT code (169 atoms): 127 s on 8 vCPUs (AMD EPYC).", "r²SCAN relaxations and searches for lower states under strain of the perfect supercell, in the DFT code, 5 runs (168 atoms): 158 to 314 s each on 8 vCPUs (AMD EPYC).", "r²SCAN relaxations and searches for lower states under strain, in the DFT code (169 atoms): 632 s on 8 vCPUs (AMD EPYC).", "r²SCAN saddle search and search for lower states, in the DFT code (169 atoms): 389 s on 8 vCPUs (AMD EPYC).", "r²SCAN saddle searches and searches for lower states under strain, in the DFT code (169 atoms): 720 s on 8 vCPUs (AMD EPYC).", "HSE06 relaxation and search for lower states of the perfect supercell, in the DFT code (168 atoms): 25 s on one H200.", "HSE06 relaxation and search for lower states, in the DFT code (169 atoms): 25 s on one H200.", "HSE06 saddle search and search for lower states, in the DFT code (169 atoms): 32 s on one H200.", "PBEsol relaxation and search for lower states of the perfect supercell, in the DFT code (168 atoms): 61 s on 8 vCPUs (AMD EPYC).", "PBEsol relaxation and search for lower states, in the DFT code (169 atoms): 53 s on 8 vCPUs (AMD EPYC).", "PBEsol saddle search and search for lower states, in the DFT code (169 atoms): 63 s on 8 vCPUs (AMD EPYC)."]}